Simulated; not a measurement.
{"formula": "Fe(TeO3)F", "space_group": "P2_1/c", "property": "refractive index and optical absorption", "method": {"name": "r²SCAN+U by independent particles, moved to HSE06's gap, without excitons, local fields, phonons or spin–orbit coupling", "program": "dft", "known_error": "We have no test on magnets, and in our tests on 54 other crystals with direct gaps over 1.2 eV, it missed the refractive index measured below the gap by 3% on average."}, "notes": ["In a magnet one shift for all transitions is crude, and those within an ion's own shell, which colour many such crystals, are missing. If p, d or f levels of Te form a band edge, spin–orbit coupling mixes them, which can brighten a weak or forbidden transition, though not one that parity forbids.", "The onsets share the error of HSE06's gap. In our tests on 44 magnetic insulators of 3d metals, HSE06 missed the measured gap, mostly an edge of absorption, by 0.7 eV on average, and was usually too wide.", "Coordinates of k are in the reciprocal axes of the conventional cell.", "The remaining notes are on the crystal's structure and ground state.", "In our tests on oxides, the gap in r²SCAN with a U missed measured ones by 0.5 eV on average, and was about as often too wide as too narrow.", "r²SCAN+U can choose the wrong magnetic order, or give one to a crystal that really has none."], "structure": {"cell": {"a": 5.114, "b": 5.103, "c": 12.835, "beta": 105.42}, "sites": [["Fe", "4e", 0.1102, 0.2458, 0.072], ["Te", "4e", 0.3219, 0.1921, 0.832], ["O", "4e", 0.0762, 0.0787, 0.7031], ["O", "4e", 0.1221, 0.0651, 0.929], ["O", "4e", 0.4565, 0.11, 0.1569], ["F", "4e", 0.2372, 0.5627, 0.0099]], "relaxed_in": "r²SCAN+U (U = 2.5 eV on Fe)", "starting_structure": "a measured one from the Crystallography Open Database"}, "values": {"refractive_index_at_long_wavelengths": 2.04, "electronic_permittivity": 4.14, "refractive_index_at_589_nm": 2.11, "refractive_index_at_589_nm_by_polarisation": {"along b": 2.02, "nearly perpendicular to the bc plane": 2.12, "at 4° from c": 2.19}, "birefringence_at_long_wavelengths": 0.146, "birefringence_at_589_nm": 0.172, "abbe_number": 17, "onset_of_direct_absorption_at_1_per_μm_eV": 3.71, "onset_above_band_gap_eV": 0.08, "onset_of_direct_absorption_at_10_per_μm_eV": 3.8, "direct_absorption_at_589_nm_per_μm": 0, "efficiency_of_an_ideal_solar_cell_0.5_μm_thick_by_direct_absorption_percent": 0.5}, "ground_state": {"method": "r²SCAN+U", "program": "dft", "energy_above_hull_meV_per_atom": 0, "magnetic_order": "antiferromagnetic"}, "notes_on_the_results": {"notes": ["Every transition is moved up by 0.96 eV, which makes the least direct gap 3.71 eV, as in HSE06. The band gap in HSE06 is 3.63 eV, and without phonons nothing is absorbed between the two.", "The transition across r²SCAN+U's least direct gap, at the zone-boundary point k = (0, 0.5, 0), is weak: its Kane energy 2|p|²/m is 0.08 eV, as a mean over polarisations. The first transition at that point whose mean Kane energy is 1 eV or more lies 1.82 eV higher. But absorption is strong just above that gap, so the transition across the least direct gap doesn't describe the edge.", "The polarisations' onsets lie close together: their spread, from where one reaches 1 per μm to where all do, is 0.03 eV.", "Up to 11 eV, the mean ε₂, smoothed, has peaks of 2.9 at 4.1 eV, 2.7 at 5.0 eV and 5.2 at 7.2 eV."]}, "run_times": {"this_property": ["HSE06 single point with band energies (24 atoms, 24 k-points, bands at 2 k-points, spin-polarised): 88 s on 16 vCPUs (AMD EPYC).", "r²SCAN+U single point with independent-particle optics, 2 runs (24 atoms, 120 k-points, spin-polarised): 88 s (1 k-point for the optics, 58 empty bands) and 20 min (91 empty bands) on 16 vCPUs (AMD EPYC).", "Together these used 6.2 vCPU-hours."]}}